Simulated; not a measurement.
{"material": "amorphous Lu₀.₆Ga₀.₄O₁.₅ on 4H-SiC", "family": "amorphous insulators on GaN and silicon carbide", "design": {"channel": "4H-SiC", "host": "Lu", "guest": "Ga", "share": 0.4, "nitrogen": 0}, "what": "one cell of amorphous Lu₀.₆Ga₀.₄O₁.₅", "formula": "Ga17Lu25O63", "method": "Quenched from the melt with the learned potential PET-MAD, which also gave the vibrations, and relaxed with its cell in r²SCAN (our DFT code). The gap with vibrations is from one snapshot, so its difference from the gap at rest is noisy. A gap is at Γ. It passes over one filled level for every 20 anions, and up to as many empty ones that are spread over fewer than ten atoms. The optical permittivity is from r²SCAN in VASP.", "check_against_measurements": {"summary": "Barriers for holes were compared with 18 photoemission values from three groups, mostly of simple oxides on GaN. A change of insulator within one group's values was 0.63 eV off, against 1.03 eV for predicting no change, but among the metal oxides alone it was hardly better than predicting no change. Barriers for electrons failed the same check (1.6 eV off, no better than no change), and oxynitrides, the interface's own dipole and the other properties are unchecked.", "properties": {"barrier for holes": {"bar": "missed, with an error in a change of 0.63 eV, where 0.5 was allowed and predicting no change gives 1.03", "least_change_taken_as_resolved": "0.65 eV"}}, "failed": {"barrier for electrons": "an error in a change of 1.63 eV, against a bar of 0.50 and 1.60 for predicting no change"}}, "known_limit": "Against 12 measured cases on GaN and SiC, ten of this method's conduction edges were within about 0.8 eV, as often high as low. MgO's was about 3 eV too low, and that of an oxide of Al and Ti 1.5 eV too high. So a change in the barrier for electrons between insulators was no better than predicting none.", "caveats": ["By our own rule, a cell is partly crystallised if its cations' strongest Bragg peak is over half a perfect crystal's. Glassy ones have 0.15 to 0.4 of it, and some lie between.", "The hybrid's gaps of these glasses can miss those of real films by about 2 eV either way. Silica's is 9.9 eV against a measured 8.9 (Afanas'ev and Stesmans, 2000), and MgO's barriers on GaN are 2.3 eV for holes and 0.1 for electrons, against a measured 1.2 and 2.8 (Supardan and colleagues, 2019)."], "quench_ps": 14.7, "partly_crystallised": false, "density_g_cm3": 7.779, "optical_permittivity_zz": 3.566, "gap_ev": {"r2scan": 3.53, "hse06": 4.699, "dielectric_dependent_pbe0": 5.73, "dielectric_dependent_pbe0_with_vibrations": 5.465}, "cations": {"Ga": {"anions_around": 4.235, "median_bond_angstrom": 1.869}, "Lu": {"anions_around": 6.44, "median_bond_angstrom": 2.243}}, "largest_force_left_ev_angstrom": 0.037, "structure_from_learned_potential": {"lattice_angstrom": [[11.144, 0.0, 0.0], [0.0, 11.144, 0.0], [0.0, 0.0, 11.144]], "sites_fractional": [["O", 0.3304, 0.5629, 0.2897], ["Ga", 0.2845, 0.9305, 0.3275], ["Lu", 0.2717, 0.9263, 0.9624], ["Lu", 0.0333, 0.4743, 0.8027], ["Ga", 0.4883, 0.8994, 0.4951], ["O", 0.9256, 0.6116, 0.6614], ["O", 0.6304, 0.336, 0.7075], ["Ga", 0.9788, 0.0071, 0.5198], ["O", 0.9319, 0.8458, 0.139], ["O", 0.8347, 0.8752, 0.8118], ["Lu", 0.5299, 0.1722, 0.7067], ["O", 0.807, 0.3897, 0.5217], ["O", 0.006, 0.2056, 0.1952], ["Ga", 0.5404, 0.7531, 0.968], ["O", 0.3777, 0.3338, 0.8317], ["O", 0.0457, 0.6297, 0.1796], ["O", 0.2635, 0.1024, 0.7408], ["O", 0.6238, 0.7978, 0.5414], ["O", 0.244, 0.1197, 0.9942], ["Lu", 0.0697, 0.4467, 0.1716], ["O", 0.2573, 0.4451, 0.4838], ["O", 0.5933, 0.7843, 0.8117], ["Ga", 0.3343, 0.1822, 0.8694], ["O", 0.7176, 0.5066, 0.9455], ["O", 0.5846, 0.0042, 0.3985], ["O", 0.6916, 0.5725, 0.7038], ["O", 0.3454, 0.0051, 0.4658], ["Lu", 0.6923, 0.9248, 0.6868], ["O", 0.449, 0.3522, 0.0991], ["O", 0.7177, 0.9782, 0.0964], ["O", 0.1309, 0.0934, 0.544], ["Lu", 0.0231, 0.7759, 0.3032], ["Lu", 0.0605, 0.7287, 0.0127], ["Lu", 0.3583, 0.4671, 0.9758], ["O", 0.1916, 0.5848, 0.9352], ["O", 0.4922, 0.1167, 0.8929], ["O", 0.5167, 0.3563, 0.3537], ["O", 0.0429, 0.3746, 0.3522], ["Lu", 0.5592, 0.956, 0.2101], ["O", 0.9513, 0.6254, 0.8999], ["Ga", 0.262, 0.6614, 0.8039], ["Lu", 0.2811, 0.6442, 0.4675], ["O", 0.5127, 0.995, 0.6368], ["O", 0.0677, 0.8662, 0.5903], ["O", 0.9739, 0.0993, 0.724], ["O", 0.067, 0.3499, 0.6219], ["Lu", 0.2539, 0.9395, 0.6337], ["Ga", 0.7225, 0.7398, 0.4181], ["O", 0.4058, 0.5724, 0.7931], ["Lu", 0.8608, 0.3096, 0.3501], ["Lu", 0.5965, 0.4042, 0.5221], ["Ga", 0.7139, 0.4313, 0.8036], ["O", 0.2928, 0.8229, 0.7989], ["O", 0.7, 0.7301, 0.0184], ["Lu", 0.3271, 0.209, 0.1479], ["Lu", 0.6056, 0.2988, 0.1829], ["O", 0.6988, 0.5804, 0.4515], ["Ga", 0.8043, 0.4038, 0.0426], ["O", 0.0837, 0.9037, 0.9118], ["O", 0.2056, 0.7907, 0.3558], ["Lu", 0.829, 0.2316, 0.6499], ["Lu", 0.115, 0.163, 0.3571], ["O", 0.9119, 0.0905, 0.9781], ["O", 0.1881, 0.5777, 0.6804], ["O", 0.4958, 0.1372, 0.2173], ["Lu", 0.898, 0.0476, 0.1773], ["Ga", 0.9552, 0.9846, 0.8499], ["O", 0.7125, 0.1052, 0.7581], ["O", 0.7091, 0.2659, 0.0192], ["Ga", 0.002, 0.7187, 0.5648], ["O", 0.6913, 0.8077, 0.2726], ["O", 0.9668, 0.3943, 0.0165], ["Lu", 0.4592, 0.166, 0.421], ["Ga", 0.7322, 0.0809, 0.434], ["Lu", 0.516, 0.6757, 0.6681], ["Ga", 0.1151, 0.1923, 0.6898], ["Ga", 0.8034, 0.5464, 0.5748], ["Ga", 0.3579, 0.4134, 0.3516], ["O", 0.292, 0.2609, 0.3313], ["O", 0.8667, 0.3741, 0.7752], ["O", 0.2194, 0.8068, 0.0949], ["Lu", 0.3598, 0.7171, 0.1755], ["Ga", 0.7712, 0.8185, 0.129], ["O", 0.1252, 0.2916, 0.8305], ["O", 0.2299, 0.0531, 0.2387], ["Lu", 0.0634, 0.2244, 0.9955], ["O", 0.4538, 0.5354, 0.5523], ["O", 0.2068, 0.3548, 0.082], ["O", 0.0011, 0.9828, 0.3459], ["O", 0.4293, 0.2788, 0.5761], ["Ga", 0.0922, 0.4468, 0.4931], ["O", 0.7619, 0.1483, 0.2826], ["O", 0.8102, 0.9778, 0.5403], ["O", 0.651, 0.2022, 0.5157], ["O", 0.0826, 0.6133, 0.4602], ["Lu", 0.7853, 0.6867, 0.8508], ["O", 0.4498, 0.6302, 0.0323], ["O", 0.3767, 0.7848, 0.5656], ["Lu", 0.6874, 0.1001, 0.9467], ["Lu", 0.335, 0.4279, 0.6657], ["O", 0.7771, 0.4067, 0.2067], ["O", 0.9154, 0.1723, 0.4758], ["O", 0.8875, 0.7502, 0.4412], ["O", 0.4594, 0.8735, 0.0535], ["O", 0.4306, 0.8445, 0.3055]]}, "structure_after_r2scan": {"lattice_angstrom": [[11.238, 0.11, -0.215], [0.11, 10.966, 0.244], [-0.215, 0.244, 11.386]], "sites_fractional": [["O", 0.3422, 0.5705, 0.2842], ["Ga", 0.2751, 0.9321, 0.3213], ["Lu", 0.2668, 0.9198, 0.952], ["Lu", 0.0315, 0.4617, 0.827], ["Ga", 0.4878, 0.912, 0.5057], ["O", 0.9605, 0.5839, 0.6674], ["O", 0.6291, 0.3581, 0.6959], ["Ga", 0.9765, 0.0051, 0.5281], ["O", 0.9202, 0.8442, 0.1579], ["O", 0.8284, 0.8859, 0.8287], ["Lu", 0.5311, 0.1909, 0.7119], ["O", 0.8145, 0.4073, 0.515], ["O", 0.9861, 0.2094, 0.2098], ["Ga", 0.5447, 0.7574, 0.9559], ["O", 0.3827, 0.3188, 0.8122], ["O", 0.037, 0.6263, 0.1948], ["O", 0.259, 0.0889, 0.7539], ["O", 0.6282, 0.8136, 0.5484], ["O", 0.2599, 0.1148, 0.0002], ["Lu", 0.0411, 0.4371, 0.1765], ["O", 0.2563, 0.4545, 0.468], ["O", 0.5958, 0.7824, 0.804], ["Ga", 0.3436, 0.1691, 0.8733], ["O", 0.724, 0.5036, 0.9279], ["O", 0.5806, 0.001, 0.3968], ["O", 0.7278, 0.5962, 0.7009], ["O", 0.3411, 0.0085, 0.4549], ["Lu", 0.6885, 0.9323, 0.6938], ["O", 0.4412, 0.3476, 0.0866], ["O", 0.7092, 0.9807, 0.106], ["O", 0.13, 0.0922, 0.5509], ["Lu", 0.0064, 0.7607, 0.3313], ["Lu", 0.0428, 0.7456, 0.0392], ["Lu", 0.3817, 0.4648, 0.9425], ["O", 0.209, 0.5439, 0.8825], ["O", 0.5024, 0.1097, 0.8889], ["O", 0.5141, 0.3589, 0.3448], ["O", 0.0385, 0.3689, 0.3622], ["Lu", 0.5476, 0.9565, 0.2086], ["O", 0.9631, 0.6319, 0.9173], ["Ga", 0.2785, 0.6621, 0.7867], ["Lu", 0.292, 0.6545, 0.4545], ["O", 0.513, 0.0183, 0.6297], ["O", 0.0705, 0.8603, 0.5963], ["O", 0.9731, 0.0977, 0.7229], ["O", 0.124, 0.3576, 0.6349], ["Lu", 0.2536, 0.9412, 0.6275], ["Ga", 0.706, 0.7459, 0.4237], ["O", 0.4199, 0.5691, 0.7735], ["Lu", 0.8538, 0.3104, 0.3561], ["Lu", 0.5984, 0.4126, 0.5085], ["Ga", 0.7324, 0.4412, 0.7834], ["O", 0.2876, 0.826, 0.7952], ["O", 0.7018, 0.7301, 0.0207], ["Lu", 0.3184, 0.2121, 0.1531], ["Lu", 0.5981, 0.2959, 0.1825], ["O", 0.6664, 0.5918, 0.4747], ["Ga", 0.7961, 0.3952, 0.0376], ["O", 0.0767, 0.9183, 0.9315], ["O", 0.1882, 0.8021, 0.3642], ["Lu", 0.8257, 0.2282, 0.6436], ["Lu", 0.1124, 0.1663, 0.3641], ["O", 0.9021, 0.092, 0.986], ["O", 0.2138, 0.6285, 0.6402], ["O", 0.4895, 0.1394, 0.222], ["Lu", 0.8863, 0.0486, 0.1947], ["Ga", 0.9483, 0.9961, 0.8572], ["O", 0.712, 0.1149, 0.759], ["O", 0.6972, 0.2621, 0.0254], ["Ga", 0.059, 0.6935, 0.5996], ["O", 0.6774, 0.8028, 0.273], ["O", 0.9566, 0.3838, 0.01], ["Lu", 0.4593, 0.1684, 0.4252], ["Ga", 0.7253, 0.0769, 0.4374], ["Lu", 0.5381, 0.6646, 0.6505], ["Ga", 0.1176, 0.1886, 0.7026], ["Ga", 0.8244, 0.5703, 0.5619], ["Ga", 0.354, 0.4156, 0.3468], ["O", 0.2923, 0.2591, 0.3359], ["O", 0.8734, 0.361, 0.7682], ["O", 0.2255, 0.7758, 0.0701], ["Lu", 0.3767, 0.7081, 0.1565], ["Ga", 0.7609, 0.8168, 0.1365], ["O", 0.1108, 0.2716, 0.8465], ["O", 0.206, 0.0591, 0.2357], ["Lu", 0.0628, 0.2099, 0.0123], ["O", 0.4499, 0.5373, 0.5428], ["O", 0.1798, 0.342, 0.104], ["O", 0.9805, 0.9744, 0.3604], ["O", 0.4302, 0.2841, 0.5682], ["Ga", 0.0957, 0.4447, 0.4925], ["O", 0.7525, 0.1495, 0.2899], ["O", 0.8089, 0.9816, 0.5526], ["O", 0.659, 0.2099, 0.51], ["O", 0.0787, 0.6127, 0.4568], ["Lu", 0.7919, 0.6898, 0.862], ["O", 0.4589, 0.626, 0.0112], ["O", 0.3886, 0.7903, 0.5634], ["Lu", 0.695, 0.098, 0.9475], ["Lu", 0.3302, 0.4264, 0.649], ["O", 0.7807, 0.4081, 0.1986], ["O", 0.9193, 0.1753, 0.4827], ["O", 0.8657, 0.7127, 0.4603], ["O", 0.4624, 0.8695, 0.0451], ["O", 0.4116, 0.8456, 0.2843]]}, "run_times": ["r²SCAN and HSE06 on the channel's crystal in our DFT code (8 atoms): 8 s on 16 vCPUs (Intel Xeon).", "melt, quench and vibrations of the glass with PET-MAD, 6 runs (105 atoms): 1,722 to 3,261 s each on 4 vCPUs (AMD EPYC).", "r²SCAN relaxation of the glass in our DFT code, 6 runs (105 atoms): 235 to 914 s each on 16 vCPUs (Intel Xeon).", "levels of the glass in our DFT code, once with HSE06 and twice with dielectric-dependent PBE0, 6 runs (105 atoms): 415 to 1,125 s each on 16 vCPUs (AMD EPYC, Intel Xeon).", "melt and quench of the insulator on the channel with PET-MAD, 10 runs (280 atoms): 706 to 1,774 s each on 16 vCPUs (AMD EPYC, Intel Xeon).", "r²SCAN relaxation of the stack in our DFT code, 10 runs (376 atoms): 276 to 804 s each on 16 vCPUs (Intel Xeon)."]}